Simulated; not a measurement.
{"formula": "Tl3TaSeS3", "space_group": "R3m", "property": "band gap under pressure", "method": {"name": "r²SCAN+rVV10, from cells of slightly less and more volume with the shape and atoms relaxed, at 0 K", "program": "dft", "known_error": "In our tests of r²SCAN on nine mostly stiff crystals without moments, the gap's dE/d ln V was on average 1.0 eV from the measured one and its dE/dP 7 meV per GPa, though a soft crystal's error per GPa can be many times that."}, "notes": ["The slopes leave out spin–orbit coupling, which can change them.", "The remaining notes are on the crystal's structure and ground state.", "The gap in r²SCAN+rVV10 is typically 20 to 30% too narrow, by our tests.", "With spin–orbit coupling a gap in r²SCAN+rVV10 is usually too narrow, so it needn't be nearer the real one than the gap without."], "values": {"gap_slope_with_pressure_meV_per_GPa": -109, "gap_slope_with_log_volume_eV": 2.96, "least_direct_gap_slope_with_log_volume_eV": 2.96, "hydrostatic_bulk_modulus_GPa": 27.1}, "structure": {"cell": {"a": 10.676, "c": 6.968}, "sites": [["Tl", "9b", 0.1558, 0.8442, 0], ["Ta", "3a", 0, 0, 0.6367], ["Se", "3a", 0, 0, 0.2886], ["S", "9b", 0.2187, 0.7813, 0.4196]], "relaxed_in": "r²SCAN+rVV10", "starting_structure": "a calculated one from the Open Quantum Materials Database"}, "ground_state": {"method": "r²SCAN+rVV10", "program": "dft", "energy_above_hull_meV_per_atom": 0, "band_gap_eV": 2.47, "band_gap_with_spin_orbit_eV": 2.0, "magnetic_order": "none"}, "notes_on_the_results": {"notes": ["With 2% less and more volume (steps of 0.02 in ln V), and the shape and atoms relaxed, the pressure changes by +0.57 and −0.51 GPa, which is a bulk modulus of 27.1 GPa. Each 1% of volume changes a by 0.40% and c by 0.20%.", "The r²SCAN+rVV10 gap changes by −63 meV when squeezed and by +56 meV when stretched, so dE/d ln V is 2.96 eV and dE/dP is −109.3 meV per GPa.", "The gap stays direct, so the least direct gap has nearly the same slope."]}, "run_times": {"this_property": ["r²SCAN+rVV10 relaxation in a fixed cell, 5 runs (8 atoms, 6×6×6 k-mesh): from 9 s (1 step) to 21 s (5 steps) on 16 vCPUs (Intel Xeon), summing to 69 s.", "r²SCAN+rVV10 single point with band energies, 3 runs (8 atoms, 54 k-points, bands at 37 k-points): 21 to 37 s each on 4 vCPUs (Intel Xeon), summing to 80 s.", "Together these used 24 vCPU-minutes."]}}